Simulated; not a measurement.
{"formula": "Sr11Ge4N6", "space_group": "P4/nbm", "property": "relaxed structure and formation energy", "method": {"name": "r²SCAN", "program": "dft", "known_error": "On compounds other than oxides and halides in our tests, it missed measured formation enthalpies by 0.06 eV per atom and volumes by 1.6% on average. Its competing phases and elements may have used one too. Put on one zero, their energies agreed within 0.13 meV per atom in nine of ten, but about one magnetic run in fifty ended in another state."}, "notes": ["A learned potential took the relaxation's first steps, and DFT finished it. No distortion of lower symmetry was looked for, except any that an order of spins or orbitals brings, so the crystal may be unstable against one.", "The hull is built from a list of measured and predicted phases of these elements, in the same method. Most of those were relaxed by a learned potential and then loosely by DFT, which in a few left the potential's cell as it was.", "A label such as Sr1 counts that element's sites, in the structure's order.", "The formation energy is relative to fcc Sr (ferromagnetic in r²SCAN, unlike the real metal; the moments lower that metal by about 8 meV per Sr atom), diamond Ge and N₂ molecules.", "Our list of phases has no other structure of this formula, so none was compared."], "caution": "Some of these results are doubtful; see the notes after them.", "values": {"formation_energy_eV_per_atom": -0.749, "energy_above_hull_meV_per_atom": 8, "cohesive_energy_eV_per_atom": 3.8, "band_gap_eV": 0.33, "gap_is_direct": true, "least_direct_gap_eV": 0.33, "density_g_per_cm3": 4.48, "volume_Å3_per_atom": 23.64, "magnetic_order": "none", "dimensions_of_bonding": 3, "is_polar": false, "nearest_neighbours_Å": {"Ge–N": 1.84, "Sr–N": 2.43, "Sr–Ge": 3.2}, "neighbours": {"Sr1": "2 N at 2.70 Å (180° apart), 8 Sr at 3.55 Å and 4 Ge at 3.64 Å", "Sr2": "5 N (1 at 2.43 and 4 at 2.91 Å) [SrN₅ square pyramid]", "Sr3": "2 N at 2.61 Å (162° apart), 4 Ge (2 at 3.31 to 3.32 and 2 at 3.76 to 3.77 Å) and 8 Sr (2 at 3.55, 4 at 3.66 and 2 at 3.75 Å)", "Sr4": "3 N (1 at 2.46 and 2 at 2.79 Å) and 3 Ge (1 at 3.20 and 2 at 3.28 Å)", "Ge1": "8 Sr at 3.28 Å [square antiprism]", "Ge2": "12 Sr (4 at 3.32, 4 at 3.64 and 4 at 3.77 Å) [cuboctahedron]", "Ge3": "2 N at 1.84 Å (107° apart)", "N1": "6 Sr (1 at 2.43, 4 at 2.61 and 1 at 2.70 Å) [NSr₆ octahedron, uneven bonds, angles 84 to 96°]", "N2": "1 Ge at 1.84 Å and 5 Sr (1 at 2.46, 2 at 2.79 and 2 at 2.91 Å)"}, "shortest_distances_of_other_pairs_Å": {"Sr–Sr": 3.54}, "lowest_mixture_of_other_formulas": [{"formula": "Sr3Ge2N2", "space_group": "P2_1/m", "share_of_atoms": 0.6, "formation_energy_eV_per_atom": -0.81, "structure_is_from": "the Materials Project"}, {"formula": "Sr2N", "space_group": "R-3m", "share_of_atoms": 0.343, "formation_energy_eV_per_atom": -0.683, "structure_is_from": "the Materials Project"}, {"formula": "Sr2Ge", "space_group": "Pnma", "share_of_atoms": 0.057, "formation_energy_eV_per_atom": -0.649, "structure_is_from": "the Materials Project"}], "energy_above_that_mixture_meV_per_atom": 8}, "measured": ["Measured at 173 K: a = 7.278 Å and c = 18.681 Å (Gál and Clarke, Chemical Communications, 2004; COD 7111481). The relaxed volume is 0.3% larger. In the measured cell, the relaxed fractional coordinates put every atom within 0.03 Å of its measured place.", "Measured: volume 23.56 Å³/atom (173 K, diffraction)."], "structure": {"origin_choice": 2, "cell": {"a": 7.275, "c": 18.759}, "sites": [["Sr", "2a", 0.25, 0.25, 0], ["Sr", "4g", 0.25, 0.25, 0.2736], ["Sr", "8m", 0.0304, 0.9696, 0.1295], ["Sr", "8m", 0.0781, 0.9219, 0.5995], ["Ge", "2b", 0.25, 0.25, 0.5], ["Ge", "2c", 0.75, 0.25, 0], ["Ge", "4h", 0.75, 0.25, 0.2584], ["N", "4g", 0.25, 0.25, 0.144], ["N", "8m", 0.106, 0.894, 0.3166]], "relaxed_in": "r²SCAN", "before_relaxation": {"source": "a measured one from the Crystallography Open Database", "space_group": "P4/nbm", "origin_choice": 2, "cell": {"a": 7.278, "c": 18.681}, "sites": [["Sr", "2a", 0.25, 0.25, 0], ["Sr", "4g", 0.25, 0.25, 0.2749], ["Sr", "8m", 0.0283, 0.9717, 0.1297], ["Sr", "8m", 0.0788, 0.9212, 0.5983], ["Ge", "2b", 0.25, 0.25, 0.5], ["Ge", "2c", 0.75, 0.25, 0], ["Ge", "4h", 0.75, 0.25, 0.2585], ["N", "4g", 0.25, 0.25, 0.1438], ["N", "8m", 0.1049, 0.8951, 0.3163]]}}, "notes_on_the_results": {"notes": ["With a gap as narrow as this crystal's, r²SCAN can put the wrong valley lowest, as it does in Ge.", "Through their 2 N, Sr1 and Sr3 each share corners with 10 Sr (Sr–N–Sr 84 to 180°). Through its 5 N, Sr2 shares edges with 4 Sr, and corners with 13 Sr (Sr–N–Sr 96 to 180°). Through its 3 N, Sr4 shares edges with 3 Sr, and corners with 6 Sr (Sr–N–Sr 93 to 156°). That count leaves out Ge.", "The relaxed crystal is itself among the listed phases, one from the Materials Project, and the Materials Project or the COD lists a sample in its space group.", "No moments survive from a start with parallel spins.", "The band gap is direct, at Z. The conduction bands are as low at A, to within 0.01 eV.", "In r²SCAN, a gap as narrow as this crystal's is often half the real one, or less."]}, "run_times": {"relaxation_and_ground_state": ["The learned potential PET-MAD, first guess at the structure, which DFT may not use (42 atoms): 19 s on 4 vCPUs (AMD EPYC).", "r²SCAN single point, 4 runs (42 atoms): from 21 s (16 k-points, light settings) to 67 s (16 k-points, spin-polarised) on 4 vCPUs, summing to 3.1 min.", "r²SCAN relaxation (42 atoms, 18 k-points, 5 steps): 45 s on 4 vCPUs (Intel Xeon 6975P-C).", "r²SCAN single point with band energies (42 atoms, 32 k-points, bands at 24 k-points): 3 s on one H100 GPU.", "r²SCAN single point with band energies (42 atoms, 32 k-points, bands at 16 k-points): 19 s on 16 vCPUs (AMD EPYC).", "Together these used 22 vCPU-minutes and 3 s of an H100."]}}